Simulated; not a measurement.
{"material": "amorphous As₃₆Se₆₄", "family": "selector and phase-change alloys", "design": {"base": "Se", "second": "As", "second_percent": 36, "third": null, "third_percent": 0, "fourth": null, "fourth_percent": 0}, "nominal_atomic_percent": {"As": 36.0, "Se": 64.0}, "method": "One cell of this glass, which learned potentials quenched from the melt and DFT then relaxed. One cell's values scatter about the glass's. The melts were cooled under a load, which was chosen to bring six trial glasses near their measured densities. So fast a quench leaves more disorder than a real glass has, and the composition may really crystallise or unmix. VASP then calculated the cells in r²SCAN+rVV10 at one k-point, without spin. A cell counts as relaxed if no force is over 0.15 eV/Å. A learned potential proposes how the ions follow a strain or a field, and directions in which it slides are pinned. That can leave one cell's modulus a fifth too high. The moduli are Voigt's averages, an upper bound. Neighbours are counted within 0.4 Å of the sum of their covalent radii but not across four-membered rings, and their means are over the atoms. The mean bond length averages each kind of bond's median. The formation energy is from the elements' crystals and molecules, whose runs had their own cutoff and k-meshes, with no correction. The electrons' responses are plain r²SCAN's. The spectrum is of independent electrons on a finer mesh, with the empty bands raised by HSE06's shift. Tauc's line is fitted where α is 100,000 to 400,000 per cm. The index is at 1550 nm, from that spectrum alone. The index leaves out the defects' absorption, below the Tauc gap or under 0.25 eV in r²SCAN. A nearly gapless cell's index can be a fifth from the others'.", "check_against_measurements": {"summary": "Against measurements on chalcogenide films and glasses, this method's mean error, and its root-mean-square error in a change, were: density 3% low and 4% (32 cases, and 1 with no value); Young's modulus 14% low and 20% (32 cases); index 7% high and 11% (18 cases); dielectric constant κ 4% high and 24% (8 cases, and 2 with no value); Tauc gap 22% low and 29% (27 cases). Over amorphous materials of all sorts, they were 1% high and 2% for 50 bond lengths, and 1% high and 13% for 53 coordination numbers. Between like materials the Tauc gap did no better than predicting no change. There were too few cases to judge dielectric constant κ. No formation energy or thermal conductivity was compared.", "properties": {"density": {"bar": "met", "least_change_taken_as_resolved": "10%"}, "Young's modulus": {"bar": "missed, with an error in a change of 20%, against a bar of 13% and 44% for predicting no change", "least_change_taken_as_resolved": "22%"}, "refractive index": {"bar": "missed, with an error in a change of 11%, against a bar of 3.5% and 22% for predicting no change", "least_change_taken_as_resolved": "13%"}, "mean bond length": {"bar": "missed, with an error in a change of 2.7% among films, against a bar of 2% and 22% for predicting no change", "least_change_taken_as_resolved": "4%"}, "mean coordination number": {"bar": "missed, with an error in a change of 13% (15% among films), against a bar of 10% and 69% for predicting no change", "least_change_taken_as_resolved": "17%"}}, "failed": {"Tauc gap, between like materials": "an error in a change of 29%, against a bar of 9% and 24% for predicting no change"}}, "atoms_in_the_cell": {"As": 36, "Se": 64}, "density_g_per_cm3": 4.353, "youngs_modulus_gpa": 13.892, "mean_coordination": 2.36, "mean_bond_length_angstrom": 2.415, "formation_energy_ev_per_atom": -0.03, "bulk_modulus_gpa": 12.612, "shear_modulus_gpa": 5.276, "failures": [], "structure_from_the_learned_potential": {"cubic_cell_side_angstrom": 14.288, "positions_angstrom": {"As": [[0.695, 6.352, 5.764], [5.459, 9.147, 4.815], [11.004, 6.922, 3.066], [6.042, 1.677, 6.309], [11.68, 10.408, 3.363], [8.69, 11.192, 8.781], [9.622, 5.44, 7.123], [0.023, 4.724, 0.243], [14.114, 12.833, 14.202], [13.305, 9.445, 10.681], [6.743, 8.798, 8.108], [14.188, 2.992, 10.47], [11.507, 10.935, 6.584], [10.721, 3.211, 4.756], [10.197, 8.271, 9.225], [11.734, 1.149, 1.482], [7.742, 5.211, 11.293], [1.434, 0.405, 8.647], [2.799, 10.092, 2.451], [10.612, 5.49, 13.846], [13.766, 4.008, 3.285], [1.457, 6.093, 11.44], [1.253, 9.523, 13.33], [3.434, 13.315, 13.44], [5.5, 12.809, 4.269], [8.746, 14.019, 0.646], [10.134, 14.003, 10.79], [1.502, 11.594, 9.101], [4.171, 0.954, 1.68], [4.173, 6.473, 7.09], [0.376, 12.613, 5.822], [4.77, 5.588, 13.247], [4.874, 3.993, 4.117], [9.409, 10.84, 12.075], [2.894, 7.625, 2.716], [3.856, 13.997, 8.49]], "Se": [[10.724, 12.193, 4.63], [10.731, 2.024, 10.34], [4.005, 4.386, 0.885], [7.272, 14.057, 5.394], [9.794, 8.907, 3.622], [6.555, 6.996, 14.058], [6.949, 3.703, 5.299], [1.335, 9.339, 9.899], [5.88, 13.571, 2.013], [13.041, 9.65, 5.238], [10.55, 0.716, 13.648], [8.178, 10.459, 14.098], [1.72, 4.167, 12.909], [0.58, 2.755, 1.566], [3.451, 8.585, 13.557], [2.063, 8.166, 4.914], [6.683, 11.154, 7.479], [4.287, 10.325, 0.593], [1.924, 6.096, 7.82], [11.588, 7.347, 0.709], [5.276, 7.429, 3.126], [12.759, 11.831, 10.8], [6.888, 0.619, 9.401], [12.878, 13.325, 1.907], [12.377, 3.878, 13.352], [7.403, 11.051, 10.798], [6.741, 7.353, 11.732], [1.462, 4.384, 4.601], [9.896, 4.112, 1.419], [4.374, 8.521, 8.355], [7.158, 7.852, 5.927], [4.085, 1.802, 4.904], [10.397, 5.857, 9.381], [12.964, 12.602, 7.539], [0.092, 7.412, 12.952], [6.088, 3.8, 12.28], [4.601, 1.126, 13.604], [1.735, 2.77, 8.91], [13.829, 5.365, 10.151], [4.716, 1.347, 10.013], [8.912, 5.779, 2.733], [3.701, 12.096, 9.994], [12.309, 11.554, 13.11], [12.568, 2.14, 8.891], [12.496, 8.729, 8.549], [4.795, 4.765, 8.724], [2.159, 11.282, 6.798], [0.638, 9.842, 1.413], [1.104, 0.565, 6.273], [11.729, 4.952, 6.119], [7.06, 5.381, 8.94], [1.652, 13.782, 11.805], [5.956, 3.635, 2.002], [10.253, 1.683, 6.534], [12.779, 2.054, 4.324], [9.465, 13.455, 8.494], [14.159, 0.587, 12.923], [6.789, 10.842, 3.675], [7.999, 0.597, 11.548], [9.683, 0.622, 2.684], [8.808, 3.176, 7.701], [9.528, 11.775, 1.198], [2.333, 13.629, 1.257], [10.327, 8.575, 11.615]]}}, "structure_relaxed_by_dft": {"cubic_cell_side_angstrom": 14.353, "positions_angstrom": {"As": [[0.686, 6.264, 5.897], [5.351, 9.346, 4.71], [11.029, 7.125, 2.859], [6.198, 1.751, 6.395], [11.659, 10.57, 3.483], [8.65, 11.354, 8.899], [9.753, 5.478, 7.152], [0.047, 4.772, 0.253], [14.193, 12.782, 14.349], [13.286, 9.628, 10.911], [6.804, 8.847, 8.003], [0.44, 2.604, 10.305], [11.443, 11.127, 6.788], [10.879, 3.195, 4.825], [10.338, 8.412, 9.164], [11.915, 1.185, 1.502], [7.767, 5.407, 11.325], [1.834, 0.177, 8.327], [2.079, 9.991, 2.506], [10.59, 5.304, 13.861], [13.931, 3.977, 3.313], [1.335, 5.945, 11.419], [0.777, 9.132, 13.561], [3.725, 13.458, 13.418], [5.569, 13.037, 4.166], [8.891, 14.304, 0.589], [10.144, 14.102, 10.66], [1.49, 11.535, 9.265], [4.086, 1.011, 1.773], [4.204, 6.486, 7.17], [0.412, 12.26, 5.813], [4.801, 5.787, 13.355], [5.012, 4.132, 4.227], [9.392, 11.01, 12.111], [2.697, 7.591, 2.762], [4.277, 13.822, 8.582]], "Se": [[10.618, 12.282, 4.793], [11.151, 1.917, 10.215], [4.037, 4.619, 0.965], [7.334, 14.133, 5.443], [9.733, 9.074, 3.292], [6.505, 7.343, 14.064], [7.118, 3.734, 5.329], [1.343, 9.428, 10.39], [6.073, 13.986, 2.01], [12.733, 9.588, 5.464], [10.795, 0.778, 13.715], [8.166, 10.664, 14.153], [1.746, 4.155, 13.025], [0.724, 2.799, 1.588], [3.029, 8.345, 13.817], [2.021, 8.094, 5.03], [6.808, 11.208, 7.401], [3.37, 10.447, 0.51], [1.961, 6.054, 7.932], [11.318, 7.39, 0.42], [5.112, 7.677, 2.971], [12.793, 12.015, 10.923], [6.907, 1.709, 9.792], [13.017, 13.398, 1.981], [12.5, 3.864, 13.418], [7.333, 11.295, 10.92], [6.712, 7.556, 11.738], [1.503, 4.353, 4.691], [9.992, 4.125, 1.566], [4.438, 8.543, 8.409], [7.022, 7.95, 5.783], [4.185, 1.982, 5.062], [10.516, 6.002, 9.386], [13.108, 12.764, 7.479], [14.006, 7.096, 12.722], [6.2, 4.012, 12.466], [4.387, 1.4, 13.771], [1.991, 2.564, 8.416], [13.989, 4.863, 10.071], [4.753, 0.978, 10.393], [8.992, 5.858, 2.766], [3.794, 11.884, 9.97], [12.233, 11.78, 13.203], [13.054, 1.8, 8.832], [12.709, 8.844, 8.712], [4.872, 4.772, 8.795], [1.934, 10.809, 7.013], [0.011, 9.154, 1.572], [1.614, 14.351, 5.938], [11.874, 4.996, 6.153], [7.106, 5.498, 8.942], [1.816, 13.692, 11.894], [5.955, 3.735, 2.06], [10.529, 1.733, 6.691], [12.927, 2.008, 4.343], [9.239, 13.665, 8.461], [0.141, 0.478, 13.12], [6.724, 10.987, 3.555], [8.324, 1.196, 11.58], [9.848, 0.638, 2.699], [8.979, 3.179, 7.707], [9.446, 12.003, 1.232], [2.609, 13.44, 1.224], [10.266, 8.698, 11.561]]}}, "run_times": ["melt and quench on a learned NEP in LAMMPS, and an anneal on PET-MAD-S 1.6, 6 runs (100 atoms): 827 to 885 s each on 4 vCPUs (AMD EPYC, Intel Xeon).", "r²SCAN+rVV10 relaxation in VASP, 6 runs (100 atoms): 486 to 1,568 s each on 16 vCPUs (AMD EPYC).", "r²SCAN response to a field in VASP, 4 runs (100 atoms): 965 to 2,061 s each on 16 vCPUs (AMD EPYC).", "r²SCAN+rVV10 force constants in VASP, 4 runs (100 atoms): 371 to 847 s each on 16 vCPUs (AMD EPYC, Intel Xeon).", "r²SCAN+rVV10 elastic constants in VASP, 6 runs (100 atoms): 605 to 753 s each on 16 vCPUs (AMD EPYC, Intel Xeon).", "HSE06 levels in VASP, 4 runs (100 atoms): 133 to 297 s each on 16 vCPUs (AMD EPYC).", "r²SCAN optical spectrum in VASP, 4 runs (100 atoms): 310 to 749 s each on 16 vCPUs (AMD EPYC, Intel Xeon)."]}